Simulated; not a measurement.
{"formula": "Co3Pt", "space_group": "Imm2", "property": "magnetic ground state among collinear orders", "method": {"name": "r²SCAN", "program": "dft", "known_error": "On metals of V to Ni other than oxides and halides in our tests, it told rightly whether a magnet has a net moment or is an antiferromagnet in 82 of 96, made strong magnets' net moments 14% too large on average, and gave moments to 13 of 22 that have no magnetic order. Its competing phases and elements may have used any of our builds. Put on one zero, their energies agreed within 0.13 meV per atom in nine of ten, but about one magnetic run in fifty ended in another state."}, "notes": ["The moments are spins alone, and a site's is that within a sphere whose radius is about 0.4 of its atom's shortest bond.", "A label such as Co1 counts that element's sites, in the structure's order.", "The values with spin–orbit coupling rest on a further run, with no atom moved and the spins started along c. All the others leave it out.", "Moments that are too large can reverse the polarisation's sign, as they do in iron.", "r²SCAN puts the magnetic metals Cr, Fe and Co too low in energy beside many of their compounds, so one that has been made can seem unstable, most of all where that element is among its competing phases.", "In our tests r²SCAN made most magnetic metals' net moments too large, a few by over half. A weak moment can be several times too large, and even a large one may not be real."], "caution": "Some of these results are doubtful; see the notes after them.", "structure": {"cell": {"a": 2.627, "b": 8.277, "c": 4.438}, "sites": [["Co", "2a", 0, 0, 0], ["Co", "4d", 0, 0.2553, 0.3429], ["Pt", "2b", 0, 0.5, 0.9956]], "relaxed_in": "r²SCAN", "starting_structure": "a calculated one from the Alexandria database"}, "values": {"magnetic_order": "ferromagnetic", "kind_of_order_is_decided_in_this_method": true, "net_moment_μB_per_formula_unit": 6.03, "magnetisation_T": 1.46, "site_moments_μB": {"Co1": 1.99, "Co2": 2.04, "Pt": 0.42}, "spin_polarisation_at_fermi_level_percent": -62, "with_spin_orbit": {"sizes_of_spin_moments_μB": {"Co": 2.02, "Pt": 0.42}, "net_spin_moment_μB_per_formula_unit": 6.03}, "without_it_on_the_same_k_points": {"sizes_of_spin_moments_μB": {"Co": 2.03, "Pt": 0.42}, "net_spin_moment_μB_per_formula_unit": 6.04}, "list_of_orders": [{"order": "parallel spins", "energy_meV_per_magnetic_atom": 0}, {"order": "spins opposed in half of the Co1–Co2 pairs at 2.51 Å, none of the Co2–Co2 pairs at 2.58 Å and half of the Co1–Co2 pairs at 3.61 Å", "energy_meV_per_magnetic_atom": 199}, {"order": "spins opposed in none of the Co1–Co2 pairs at 2.51 Å, all of the Co2–Co2 pairs at 2.58 Å and all of the Co1–Co2 pairs at 3.61 Å", "energy_meV_per_magnetic_atom": 265}, {"order": "spins opposed in all of the Co1–Co2 pairs at 2.51 Å, none of the Co2–Co2 pairs at 2.58 Å and all of the Co1–Co2 pairs at 3.61 Å", "energy_meV_per_magnetic_atom": 287}]}, "measured": ["Measured on Co3Pt (phase not stated): saturation magnetisation 1.382 T (chemically ordered).", "Measured on Co3Pt (hexagonal, P63/mmc): saturation magnetisation 1.4 T.", "Measured on Co3Pt (hexagonal, P63/mmc): saturation magnetisation 1.382 T."], "ground_state": {"method": "r²SCAN", "program": "dft", "energy_above_hull_meV_per_atom": 81}, "notes_on_the_results": {"notes": ["By their coarse meshes of k-points, the list's energies can be several meV off.", "The polarisation is averaged over about 0.1 eV, and is negative since it favours the minority spin.", "The crystal lies 81 meV per atom above another structure of this formula, one from the Materials Project in space group P6_3/mmc.", "This is the lowest state found from 12 collinear starts. The list's distances and energies, per Co, are from rougher runs with fewer k-points, on the structure relaxed from parallel spins. With the two compared states relaxed and with the full k-points, the best other state lies 153 meV per Co higher. The list leaves out further states, from +284 up."]}}